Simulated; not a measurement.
{"formula": "Ca3Au3In", "space_group": "Pnma", "property": "surface energy and work function", "of": {"face": "(1 0 0)", "termination": "Au, with In at 0.51 Å beneath it as cut"}, "method": {"name": "r²SCAN on a slab", "program": "dft", "known_error": "In our r²SCAN tests, work functions were 0.2 eV too low on average and up to 0.7 (37 faces of 16 crystals), and five elements' mean surface energies within 21% of measurement; compounds' are untested."}, "notes": ["The surface stress is rough: in our test on one face of a metal, it went from 0.8 to 1.9 N/m with the mesh and the thickness.", "The cut breaks 14.6 Ca–Au (3.15 to 3.22 Å), 14.6 Ca–In (3.37 to 3.38 Å), 4.9 Au–In (2.92 Å) and 4.9 Ca–Ca (3.78 Å) bonds per nm², for the two new faces together.", "The slab is bare and stoichiometric. A learned potential (PET-OMat) chose its cut and starting positions, from which r²SCAN relaxed it. A reconstruction may have been missed, and no other thickness was tried.", "The values leave out spin–orbit coupling."], "structure": {"cell": {"a": 16.658, "b": 4.577, "c": 8.961}, "sites": [["Ca", "4c", 0.0563, 0.25, 0.2495], ["Ca", "4c", 0.1333, 0.25, 0.8686], ["Ca", "4c", 0.3441, 0.25, 0.0245], ["Au", "4c", 0.0298, 0.25, 0.5845], ["Au", "4c", 0.2385, 0.25, 0.3254], ["Au", "4c", 0.452, 0.25, 0.532], ["In", "4c", 0.2923, 0.25, 0.6351]], "relaxed_in": "r²SCAN", "starting_structure": "a calculated one from the Materials Project", "slab": {"atoms": 28, "thickness_A": 16.7, "surface_cell": {"a": 4.58, "b": 8.96, "gamma": 90.0}}}, "values": {"surface_energy_J_per_m2": 0.92, "work_function_eV": 3.7, "tensile_surface_stress_averaged_over_directions_N_per_m": -0.5, "outer_atoms_move_out_from_slab_middle_A": {"Au": -0.39}}, "ground_state": {"method": "r²SCAN", "program": "dft", "energy_above_hull_meV_per_atom": 0, "magnetic_order": "none"}, "notes_on_the_results": {"notes": ["Another cut of this face gives 0.83 J/m², as the mean of its two sides."]}, "run_times": {"this_property": ["The learned potential PET-OMat, first guess at the structure, which DFT may not use (28 atoms): 8 s on 4 vCPUs (AMD EPYC).", "The learned potential PET-OMat, screening and relaxations of candidate slabs, 4 runs: from 69 s (at most 112 atoms, 1 face) to 5.7 min (at most 112 atoms, 12 faces) on 16 vCPUs (AMD EPYC), summing to 10 min.", "r²SCAN relaxation in a fixed cell, 8 runs (cell with vacuum): from 58 s (28 atoms, 40 k-points, 4 steps) to 3.7 min (56 atoms, 16 k-points, 5 steps) on 16 vCPUs (AMD EPYC), summing to 16 min.", "r²SCAN single point, 11 runs: from 65 s (28 atoms, 84 k-points, cell with vacuum) to 2.5 min (56 atoms, 48 k-points, cell with vacuum) on 16 vCPUs (AMD EPYC), summing to 19 min.", "Together these used 12 vCPU-hours.", "These runs were for 8 cuts of its faces together."]}}